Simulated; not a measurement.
{"material": "amorphous Tb₁O₁.₂₉N₀.₁₄ on Si₃Ge", "family": "amorphous insulators on silicon, germanium and other cubic channels", "design": {"channel": "Si3Ge", "host": "Tb", "guest": null, "share": 0.5, "nitrogen": 0.1}, "what": "one periodic stack of amorphous Tb₁O₁.₂₉N₀.₁₄ and Si₃Ge(001), with two interfaces", "formula": "Tb46Ge24N8O73Si64", "method": "A stack is periodic, with two abrupt interfaces on Si₃Ge(001), and has no native oxide, interlayer, hydrogen or fixed charge. The insulator has just enough extra anions to take the electrons of the faces' cut bonds. The channel is an unstrained, ordered cell of eight atoms, and not a random alloy. The insulator was melted and quenched between the faces by the learned potential PET-MAD, with every mass set to 25 u, under restraints that keep the channel whole, its back bonds free of anions, the anions apart and the film unpolarised. Then r²SCAN relaxed it for up to about eight steps at one k-point, with the channel's inner planes held, and lined up the two sides by the potentials at their atoms. The insulator's edges are medians over 6 cells of the glass alone, which PET-MAD quenched and r²SCAN relaxed. They are from PBE0 with 1/ε∞ of exact exchange, in one snapshot of PET-MAD's zero-point and 300 K vibrations. The channel's edges are HSE06's at r²SCAN's lattice, with the valence edge raised as spin–orbit coupling raises r²SCAN's. The code is our DFT code, but for the channel's lattice and spin–orbit shift and the glass's ε∞, which are VASP's.", "check_against_measurements": {"summary": "This method failed its check, against internal photoemission from one group on 12 channels and photoemission from seven groups on silicon. Between channels, a change in the insulator's conduction edge over the channel's valence edge was 0.68 eV off (root mean square), where 0.5 was allowed and predicting no change gives 0.70. A change of insulator was 0.69 eV off for electrons, against 0.64, and 0.87 for holes, against 0.92. Without silica, both were about twice as far off as predicting no change. Against internal photoemission, the conduction edges of insulators other than silica lay 0.5 eV too low on silicon, on average, and 0.5 eV too high on germanium. Barriers for holes were 0.7 eV too high on average, and Al₂O₃'s and HfO₂'s on silicon 0.9 to 2.3 eV too high. Nine of the alloy channels weren't compared, SiGe among them. The channel's gap, which the barrier for electrons subtracts, is unchecked, as are the density, the permittivity and the bonds.", "properties": {}}, "known_limit": "Where our DFT code holds a lanthanide's 4f shell in the core, it uses pslibrary's PAW files with an added f projector. That projector was set by agreement with VASP, so a repeat in VASP isn't wholly independent.", "caveats": ["The potential feels no long-range field, and it sets where the ions near the interface end up, and so the interface's dipole. Melting eight pairs again in r²SCAN moved their mean barriers by up to 0.7 eV, and the standard errors leave that out.", "A stack has a gap if r²SCAN gives it over 0.3 eV at its one k-point. The others are averaged in, and the mean is unsound if they are the majority.", "The learned potential treated Tb as Y. DFT has Tb with its 4f shell in the core, so the edges leave out any 4f levels.", "By our own rule, a cell is partly crystallised if its cations' strongest Bragg peak is over half a perfect crystal's. Glassy ones have 0.15 to 0.4 of it, and some lie between.", "The hybrid's gaps of these glasses can miss those of real films by about 2 eV either way. Silica's is 9.9 eV against a measured 8.9 (Afanas'ev and Stesmans, 2000)."], "this_stack": {"electron_barrier_ev": 1.734, "hole_barrier_ev": 1.483, "r2scan_gap_at_one_k_point_ev": 1.018}, "mean_of_all_stacks": {"electron_barrier_ev": 1.836, "hole_barrier_ev": 1.381, "percent_with_a_gap": 80.0}, "partly_crystallised": false, "strongest_bragg_peak_of_the_cations": 0.387, "mean_atom_of_the_channel_faces": {"bonds_to_insulator_anions": 2.0, "bonds_to_insulator_cations": 0.0, "bonds_along_the_face": 0.0, "share_with_under_four_bonds": 0.0}, "largest_force_left_ev_angstrom": 0.403, "quench_ps": 13.8, "structure_from_learned_potential": {"lattice_angstrom": [[10.99, 0.0, 0.0], [0.0, 10.99, 0.0], [0.0, 0.0, 31.783]], "sites_fractional": [["Si", 0.9563, 0.9761, 0.4448], ["Si", 0.2696, 0.2679, 0.4383], ["Si", 0.9777, 0.4803, 0.4356], ["Si", 0.2695, 0.7705, 0.4319], ["Si", 0.4842, 0.9714, 0.4334], ["Si", 0.7647, 0.2746, 0.434], ["Si", 0.4814, 0.4843, 0.4294], ["Si", 0.7813, 0.7553, 0.438], ["Ge", 0.1205, 0.3657, 0.394], ["Si", 0.3747, 0.1215, 0.3938], ["Ge", 0.1139, 0.8829, 0.3965], ["Si", 0.372, 0.627, 0.3888], ["Ge", 0.6231, 0.3728, 0.3885], ["Si", 0.8725, 0.1227, 0.3947], ["Ge", 0.6293, 0.8595, 0.3933], ["Si", 0.8865, 0.6285, 0.3907], ["Si", 0.9969, 0.2431, 0.3481], ["Ge", 0.246, 0.0021, 0.3484], ["Si", 0.0049, 0.7532, 0.3472], ["Ge", 0.2445, 0.497, 0.3471], ["Si", 0.496, 0.2442, 0.3468], ["Ge", 0.7474, 0.9988, 0.3484], ["Si", 0.5007, 0.7475, 0.3461], ["Ge", 0.7536, 0.5049, 0.3465], ["Si", 0.1236, 0.1264, 0.3026], ["Si", 0.3764, 0.3736, 0.3026], ["Si", 0.1236, 0.6264, 0.3026], ["Si", 0.3764, 0.8736, 0.3026], ["Si", 0.6236, 0.1264, 0.3026], ["Si", 0.8764, 0.3736, 0.3026], ["Si", 0.6236, 0.6264, 0.3026], ["Si", 0.8764, 0.8736, 0.3026], ["Si", 0.9986, 0.0014, 0.2603], ["Si", 0.2514, 0.2486, 0.2603], ["Si", 0.9986, 0.5014, 0.2603], ["Si", 0.2514, 0.7486, 0.2603], ["Si", 0.4986, 0.0014, 0.2603], ["Si", 0.7514, 0.2486, 0.2603], ["Si", 0.4986, 0.5014, 0.2603], ["Si", 0.7514, 0.7486, 0.2603], ["Ge", 0.1236, 0.3736, 0.2171], ["Si", 0.3764, 0.1264, 0.2171], ["Ge", 0.1236, 0.8736, 0.2171], ["Si", 0.3764, 0.6264, 0.2171], ["Ge", 0.6236, 0.3736, 0.2171], ["Si", 0.8764, 0.1264, 0.2171], ["Ge", 0.6236, 0.8736, 0.2171], ["Si", 0.8764, 0.6264, 0.2171], ["Si", 0.9986, 0.2486, 0.1729], ["Ge", 0.2514, 0.0014, 0.1729], ["Si", 0.9986, 0.7486, 0.1729], ["Ge", 0.2514, 0.5014, 0.1729], ["Si", 0.4986, 0.2486, 0.1729], ["Ge", 0.7514, 0.0014, 0.1729], ["Si", 0.4986, 0.7486, 0.1729], ["Ge", 0.7514, 0.5014, 0.1729], ["Si", 0.1236, 0.1264, 0.1297], ["Si", 0.3764, 0.3736, 0.1297], ["Si", 0.1236, 0.6264, 0.1297], ["Si", 0.3764, 0.8736, 0.1297], ["Si", 0.6236, 0.1264, 0.1297], ["Si", 0.8764, 0.3736, 0.1297], ["Si", 0.6236, 0.6264, 0.1297], ["Si", 0.8764, 0.8736, 0.1297], ["Si", 0.9973, 0.0036, 0.0857], ["Si", 0.2504, 0.2506, 0.0867], ["Si", 0.9995, 0.5031, 0.0886], ["Si", 0.2453, 0.7559, 0.0886], ["Si", 0.5051, 0.9961, 0.0873], ["Si", 0.749, 0.2507, 0.088], ["Si", 0.4958, 0.5032, 0.0873], ["Si", 0.7515, 0.7523, 0.0858], ["Ge", 0.1217, 0.3796, 0.0442], ["Si", 0.3799, 0.1225, 0.0473], ["Ge", 0.1234, 0.8772, 0.0424], ["Si", 0.3745, 0.6392, 0.047], ["Ge", 0.6163, 0.3688, 0.0447], ["Si", 0.8771, 0.1372, 0.0434], ["Ge", 0.6288, 0.8742, 0.039], ["Si", 0.8896, 0.6372, 0.0455], ["Si", 0.9796, 0.2808, 1.0], ["Ge", 0.2706, 0.9925, 0.9996], ["Si", 0.019, 0.7408, 0.9964], ["Ge", 0.2296, 0.5348, 0.0035], ["Si", 0.5073, 0.221, 0.0005], ["Ge", 0.7398, 0.0341, 0.9951], ["Si", 0.4755, 0.7695, 0.9994], ["Ge", 0.7685, 0.4939, 0.009], ["O", 0.029, 0.4406, 0.7894], ["N", 0.2542, 0.4919, 0.5378], ["O", 0.5055, 0.9975, 0.6128], ["O", 0.2309, 0.7195, 0.4786], ["Tb", 0.8538, 0.1582, 0.5261], ["O", 0.0943, 0.177, 0.7868], ["N", 0.7705, 0.8558, 0.7366], ["O", 0.7141, 0.5394, 0.6462], ["Tb", 0.5626, 0.533, 0.7718], ["O", 0.3857, 0.8591, 0.4476], ["O", 0.7142, 0.8371, 0.8834], ["O", 0.7591, 0.5657, 0.7449], ["O", 0.8377, 0.2375, 0.7418], ["O", 0.5658, 0.3949, 0.7204], ["Tb", 0.7058, 0.8538, 0.8034], ["Tb", 0.0002, 0.8176, 0.6258], ["Tb", 0.8491, 0.033, 0.7184], ["Tb", 0.7293, 0.4825, 0.509], ["Tb", 0.2259, 0.5238, 0.7786], ["Tb", 0.7306, 0.7047, 0.6894], ["Tb", 0.0555, 0.1223, 0.6325], ["O", 0.674, 0.0648, 0.6877], ["Tb", 0.2568, 0.597, 0.8921], ["O", 0.5761, 0.4649, 0.5605], ["Tb", 0.6764, 0.039, 0.8849], ["O", 0.8741, 0.5667, 0.8819], ["O", 0.3998, 0.3986, 0.7903], ["O", 0.7389, 0.0309, 0.5577], ["Tb", 0.1409, 0.9801, 0.5402], ["O", 0.2334, 0.6548, 0.8272], ["Tb", 0.0163, 0.0093, 0.825], ["O", 0.0246, 0.9437, 0.7562], ["O", 0.9146, 0.9988, 0.6507], ["Tb", 0.5284, 0.9536, 0.7136], ["N", 0.2055, 0.6904, 0.641], ["Tb", 0.5542, 0.3223, 0.6079], ["O", 0.3357, 0.7831, 0.8888], ["O", 0.619, 0.3588, 0.9097], ["O", 0.1151, 0.1523, 0.6957], ["Tb", 0.0194, 0.0301, 0.9329], ["O", 0.5168, 0.6923, 0.959], ["O", 0.3276, 0.8827, 0.7283], ["Tb", 0.7636, 0.2295, 0.8078], ["O", 0.152, 0.963, 0.6118], ["O", 0.0508, 0.1652, 0.5633], ["Tb", 0.6165, 0.6563, 0.5979], ["O", 0.941, 0.7041, 0.6801], ["O", 0.5302, 0.9407, 0.7818], ["N", 0.8099, 0.0352, 0.8286], ["O", 0.4162, 0.6808, 0.5831], ["O", 0.5364, 0.0229, 0.4764], ["O", 0.4948, 0.9607, 0.8721], ["Tb", 0.9647, 0.7594, 0.7504], ["Tb", 0.3857, 0.3254, 0.7149], ["O", 0.2343, 0.255, 0.4882], ["Tb", 0.7983, 0.7999, 0.534], ["O", 0.3556, 0.1937, 0.8721], ["O", 0.6014, 0.7989, 0.5429], ["O", 0.8803, 0.324, 0.8534], ["Tb", 0.2054, 0.037, 0.7445], ["Tb", 0.7483, 0.3799, 0.6958], ["O", 0.0682, 0.4694, 0.5968], ["O", 0.0422, 0.2326, 0.9576], ["O", 0.8833, 0.731, 0.8145], ["N", 0.8616, 0.8666, 0.4635], ["Tb", 0.8535, 0.5249, 0.8134], ["Tb", 0.249, 0.2594, 0.9262], ["O", 0.7409, 0.2949, 0.6299], ["O", 0.1194, 0.6403, 0.9791], ["Tb", 0.2916, 0.9739, 0.8864], ["O", 0.712, 0.5387, 0.9598], ["Tb", 0.3693, 0.7898, 0.8009], ["O", 0.7211, 0.2435, 0.4817], ["Tb", 0.4961, 0.3588, 0.854], ["Tb", 0.5156, 0.0364, 0.5436], ["O", 0.8742, 0.3791, 0.984], ["Tb", 0.036, 0.3032, 0.7334], ["Tb", 0.7034, 0.9819, 0.6252], ["O", 0.3913, 0.6325, 0.7558], ["O", 0.3805, 0.3746, 0.4433], ["Tb", 0.1138, 0.6407, 0.5243], ["O", 0.0012, 0.0502, 0.4876], ["O", 0.0191, 0.8083, 0.5533], ["O", 0.384, 0.8775, 0.9854], ["O", 0.7958, 0.6, 0.5594], ["O", 0.4253, 0.2886, 0.9658], ["O", 0.5545, 0.7104, 0.8199], ["O", 0.3866, 0.1389, 0.7417], ["Tb", 0.3505, 0.8618, 0.6111], ["O", 0.7821, 0.8003, 0.6132], ["O", 0.5945, 0.1854, 0.8379], ["Tb", 0.2925, 0.5316, 0.6052], ["O", 0.6703, 0.429, 0.8182], ["O", 0.3977, 0.3911, 0.6435], ["O", 0.0886, 0.133, 0.8786], ["O", 0.4501, 0.5416, 0.8884], ["O", 0.9463, 0.4061, 0.6781], ["O", 0.2666, 0.9734, 0.8144], ["Tb", 0.4251, 0.7498, 0.5168], ["Tb", 0.0932, 0.3538, 0.5358], ["N", 0.3343, 0.9134, 0.544], ["N", 0.5323, 0.7759, 0.6717], ["Tb", 0.5303, 0.7509, 0.8886], ["O", 0.8067, 0.0395, 0.9437], ["O", 0.0243, 0.5093, 0.4841], ["O", 0.043, 0.8947, 0.8811], ["O", 0.2029, 0.4163, 0.7165], ["O", 0.1363, 0.6581, 0.7358], ["O", 0.878, 0.3526, 0.5427], ["Tb", 0.8638, 0.4482, 0.6057], ["Tb", 0.4363, 0.096, 0.8109], ["O", 0.5275, 0.5192, 0.4773], ["Tb", 0.082, 0.5597, 0.6786], ["Tb", 0.8941, 0.7612, 0.8882], ["Tb", 0.8055, 0.4081, 0.9129], ["O", 0.2974, 0.4884, 0.956], ["O", 0.955, 0.8117, 0.9583], ["Tb", 0.0752, 0.301, 0.8416], ["Tb", 0.4108, 0.3814, 0.5156], ["Tb", 0.5128, 0.4807, 0.9498], ["O", 0.855, 0.3952, 0.4464], ["Tb", 0.3422, 0.7133, 0.6974], ["N", 0.2223, 0.0492, 0.9498], ["O", 0.4718, 0.2282, 0.5547], ["O", 0.7449, 0.6667, 0.4778], ["O", 0.1926, 0.4063, 0.8808], ["O", 0.6109, 0.1316, 0.9809]]}, "structure_after_r2scan": {"lattice_angstrom": [[10.99, 0.0, 0.0], [0.0, 10.99, 0.0], [0.0, 0.0, 31.783]], "sites_fractional": [["Si", 0.9571, 0.9834, 0.442], ["Si", 0.2674, 0.2705, 0.4355], ["Si", 0.9751, 0.4833, 0.4345], ["Si", 0.2599, 0.7662, 0.4325], ["Si", 0.4794, 0.9702, 0.4331], ["Si", 0.7615, 0.2788, 0.4311], ["Si", 0.4799, 0.4836, 0.4264], ["Si", 0.7803, 0.7621, 0.4359], ["Ge", 0.1171, 0.3687, 0.3928], ["Si", 0.3743, 0.1223, 0.3932], ["Ge", 0.1111, 0.8833, 0.3957], ["Si", 0.3685, 0.6284, 0.3886], ["Ge", 0.6216, 0.3755, 0.3856], ["Si", 0.8723, 0.127, 0.3932], ["Ge", 0.6262, 0.8625, 0.3927], ["Si", 0.8856, 0.6322, 0.39], ["Si", 0.9965, 0.2445, 0.3468], ["Ge", 0.2467, 0.0013, 0.3477], ["Si", 0.0046, 0.7536, 0.3462], ["Ge", 0.2447, 0.4974, 0.3464], ["Si", 0.4951, 0.2435, 0.3458], ["Ge", 0.7477, 0.9994, 0.3477], ["Si", 0.4991, 0.7478, 0.3457], ["Ge", 0.7561, 0.5066, 0.3455], ["Si", 0.1236, 0.1264, 0.3026], ["Si", 0.3764, 0.3736, 0.3026], ["Si", 0.1236, 0.6264, 0.3026], ["Si", 0.3764, 0.8736, 0.3026], ["Si", 0.6236, 0.1264, 0.3026], ["Si", 0.8764, 0.3736, 0.3026], ["Si", 0.6236, 0.6264, 0.3026], ["Si", 0.8764, 0.8736, 0.3026], ["Si", 0.9986, 0.0014, 0.2603], ["Si", 0.2514, 0.2486, 0.2603], ["Si", 0.9986, 0.5014, 0.2603], ["Si", 0.2514, 0.7486, 0.2603], ["Si", 0.4986, 0.0014, 0.2603], ["Si", 0.7514, 0.2486, 0.2603], ["Si", 0.4986, 0.5014, 0.2603], ["Si", 0.7514, 0.7486, 0.2603], ["Ge", 0.1236, 0.3736, 0.2171], ["Si", 0.3764, 0.1264, 0.2171], ["Ge", 0.1236, 0.8736, 0.2171], ["Si", 0.3764, 0.6264, 0.2171], ["Ge", 0.6236, 0.3736, 0.2171], ["Si", 0.8764, 0.1264, 0.2171], ["Ge", 0.6236, 0.8736, 0.2171], ["Si", 0.8764, 0.6264, 0.2171], ["Si", 0.9986, 0.2486, 0.1729], ["Ge", 0.2514, 0.0014, 0.1729], ["Si", 0.9986, 0.7486, 0.1729], ["Ge", 0.2514, 0.5014, 0.1729], ["Si", 0.4986, 0.2486, 0.1729], ["Ge", 0.7514, 0.0014, 0.1729], ["Si", 0.4986, 0.7486, 0.1729], ["Ge", 0.7514, 0.5014, 0.1729], ["Si", 0.1236, 0.1264, 0.1297], ["Si", 0.3764, 0.3736, 0.1297], ["Si", 0.1236, 0.6264, 0.1297], ["Si", 0.3764, 0.8736, 0.1297], ["Si", 0.6236, 0.1264, 0.1297], ["Si", 0.8764, 0.3736, 0.1297], ["Si", 0.6236, 0.6264, 0.1297], ["Si", 0.8764, 0.8736, 0.1297], ["Si", 0.9997, 0.0006, 0.0853], ["Si", 0.2523, 0.2478, 0.0863], ["Si", 0.0012, 0.5007, 0.0876], ["Si", 0.2474, 0.753, 0.0882], ["Si", 0.507, 0.9933, 0.0865], ["Si", 0.7504, 0.2486, 0.087], ["Si", 0.4978, 0.5003, 0.0867], ["Si", 0.7533, 0.7501, 0.085], ["Ge", 0.1234, 0.3744, 0.0427], ["Si", 0.3791, 0.1171, 0.0462], ["Ge", 0.1255, 0.8733, 0.0412], ["Si", 0.375, 0.6339, 0.0461], ["Ge", 0.6165, 0.3657, 0.0429], ["Si", 0.8796, 0.1323, 0.0421], ["Ge", 0.6296, 0.8691, 0.037], ["Si", 0.8898, 0.633, 0.0434], ["Si", 0.9828, 0.2733, 0.998], ["Ge", 0.2744, 0.985, 0.9974], ["Si", 0.0228, 0.735, 0.9949], ["Ge", 0.2316, 0.5284, 0.002], ["Si", 0.509, 0.214, 0.9998], ["Ge", 0.7418, 0.0296, 0.9937], ["Si", 0.4746, 0.7625, 0.998], ["Ge", 0.7701, 0.4884, 0.0067], ["O", 0.0311, 0.4296, 0.7856], ["N", 0.2544, 0.4841, 0.5381], ["O", 0.5225, 0.987, 0.6187], ["O", 0.2267, 0.7236, 0.4807], ["Tb", 0.8519, 0.1631, 0.5215], ["O", 0.0945, 0.1607, 0.7822], ["N", 0.7636, 0.8428, 0.7289], ["O", 0.6998, 0.5052, 0.6387], ["Tb", 0.5657, 0.5185, 0.7679], ["O", 0.376, 0.8597, 0.443], ["O", 0.7239, 0.8239, 0.8799], ["O", 0.7625, 0.578, 0.7497], ["O", 0.8486, 0.2245, 0.7409], ["O", 0.5788, 0.3751, 0.7155], ["Tb", 0.704, 0.8313, 0.7979], ["Tb", 0.9904, 0.821, 0.6246], ["Tb", 0.8582, 0.0177, 0.7219], ["Tb", 0.7228, 0.4958, 0.5067], ["Tb", 0.2272, 0.5147, 0.7745], ["Tb", 0.7295, 0.671, 0.6881], ["Tb", 0.0529, 0.1352, 0.6322], ["O", 0.6859, 0.0877, 0.6901], ["Tb", 0.2596, 0.5821, 0.8911], ["O", 0.5548, 0.4846, 0.5587], ["Tb", 0.6834, 0.0223, 0.8796], ["O", 0.8765, 0.554, 0.88], ["O", 0.4016, 0.3893, 0.7839], ["O", 0.7454, 0.0281, 0.5526], ["Tb", 0.1371, 0.9878, 0.5402], ["O", 0.2259, 0.6375, 0.8261], ["Tb", 0.0262, 0.989, 0.8201], ["O", 0.0316, 0.9209, 0.75], ["O", 0.9185, 0.0051, 0.653], ["Tb", 0.5436, 0.9326, 0.7025], ["N", 0.2111, 0.6798, 0.6363], ["Tb", 0.562, 0.343, 0.6066], ["O", 0.3471, 0.7677, 0.8818], ["O", 0.623, 0.3469, 0.9061], ["O", 0.1387, 0.1518, 0.6923], ["Tb", 0.0217, 0.0175, 0.9306], ["O", 0.5157, 0.6807, 0.9581], ["O", 0.3312, 0.9002, 0.6951], ["Tb", 0.7683, 0.2193, 0.8053], ["O", 0.1426, 0.9677, 0.6112], ["O", 0.0492, 0.1734, 0.5622], ["Tb", 0.6154, 0.678, 0.5973], ["O", 0.9376, 0.6777, 0.6737], ["O", 0.5205, 0.909, 0.7721], ["N", 0.8143, 0.0177, 0.8202], ["O", 0.4164, 0.7029, 0.5798], ["O", 0.5229, 0.0012, 0.4799], ["O", 0.5044, 0.9369, 0.8629], ["Tb", 0.9643, 0.7354, 0.7456], ["Tb", 0.3882, 0.3138, 0.7125], ["O", 0.2311, 0.2565, 0.4852], ["Tb", 0.7986, 0.815, 0.5326], ["O", 0.3599, 0.1699, 0.8697], ["O", 0.6024, 0.8117, 0.5414], ["O", 0.8852, 0.3121, 0.851], ["Tb", 0.2163, 0.0207, 0.7363], ["Tb", 0.7433, 0.2981, 0.6873], ["O", 0.0488, 0.497, 0.5876], ["O", 0.0412, 0.2252, 0.9544], ["O", 0.8926, 0.7221, 0.8119], ["N", 0.8587, 0.8769, 0.4591], ["Tb", 0.8549, 0.5128, 0.8119], ["Tb", 0.2527, 0.2464, 0.925], ["O", 0.7383, 0.2427, 0.6187], ["O", 0.1231, 0.6346, 0.9768], ["Tb", 0.2923, 0.964, 0.8833], ["O", 0.7143, 0.5279, 0.9566], ["Tb", 0.3764, 0.7688, 0.8078], ["O", 0.7138, 0.2406, 0.4775], ["Tb", 0.4961, 0.3415, 0.8514], ["Tb", 0.5205, 0.0413, 0.5468], ["O", 0.8772, 0.3721, 0.9827], ["Tb", 0.0425, 0.2934, 0.7299], ["Tb", 0.7243, 0.0182, 0.6229], ["O", 0.3912, 0.6311, 0.7556], ["O", 0.3782, 0.3754, 0.4399], ["Tb", 0.1076, 0.6377, 0.53], ["O", 0.0029, 0.0563, 0.4849], ["O", 0.017, 0.8156, 0.5528], ["O", 0.385, 0.8694, 0.9812], ["O", 0.7896, 0.6079, 0.5583], ["O", 0.429, 0.2762, 0.9629], ["O", 0.5644, 0.6868, 0.8195], ["O", 0.3897, 0.1288, 0.7401], ["Tb", 0.3407, 0.8714, 0.6148], ["O", 0.7861, 0.8182, 0.6095], ["O", 0.5977, 0.1687, 0.834], ["Tb", 0.3242, 0.5394, 0.6007], ["O", 0.6696, 0.4119, 0.8143], ["O", 0.3995, 0.3904, 0.6426], ["O", 0.0923, 0.117, 0.8747], ["O", 0.4526, 0.5264, 0.8865], ["O", 0.9482, 0.3592, 0.6667], ["O", 0.2689, 0.9535, 0.8086], ["Tb", 0.4231, 0.7799, 0.5153], ["Tb", 0.0927, 0.3557, 0.5311], ["N", 0.3337, 0.9345, 0.5465], ["N", 0.5382, 0.7399, 0.6689], ["Tb", 0.5436, 0.7322, 0.8883], ["O", 0.8054, 0.0293, 0.9412], ["O", 0.0249, 0.5129, 0.4826], ["O", 0.0582, 0.8814, 0.8783], ["O", 0.2047, 0.41, 0.7117], ["O", 0.1403, 0.6475, 0.7284], ["O", 0.8667, 0.3577, 0.5386], ["Tb", 0.8598, 0.444, 0.601], ["Tb", 0.4438, 0.0708, 0.8054], ["O", 0.5325, 0.514, 0.4732], ["Tb", 0.0875, 0.5447, 0.6687], ["Tb", 0.9042, 0.7483, 0.8855], ["Tb", 0.8113, 0.3931, 0.9121], ["O", 0.2966, 0.4749, 0.9546], ["O", 0.9631, 0.8054, 0.9554], ["Tb", 0.0808, 0.2857, 0.8379], ["Tb", 0.4128, 0.3818, 0.5136], ["Tb", 0.5159, 0.4665, 0.9484], ["O", 0.8518, 0.3982, 0.4445], ["Tb", 0.3409, 0.7044, 0.6945], ["N", 0.2246, 0.0385, 0.947], ["O", 0.4825, 0.2362, 0.5548], ["O", 0.7428, 0.6768, 0.4761], ["O", 0.2067, 0.389, 0.8759], ["O", 0.6123, 0.1248, 0.9799]]}, "definitions": "The barrier for holes is the channel's valence edge less the insulator's, and that for electrons is the insulator's conduction edge less the channel's. By our own rule, the glass's valence edge passes over one filled level for every 20 anions, which in oxides usually puts it 0.2 to 0.7 eV under the highest, and with nitrogen can put it further. Its conduction edge passes over up to as many empty levels that are spread over fewer than ten atoms.", "run_times": ["r²SCAN and HSE06 on the channel's crystal in our DFT code (8 atoms): 120 s on 16 vCPUs (Intel Xeon).", "melt, quench and vibrations of the glass with PET-MAD, 6 runs (97 atoms): 5,318 to 5,458 s each on 4 vCPUs (AMD EPYC).", "r²SCAN relaxation of the glass in our DFT code, 6 runs (97 atoms): 115 to 506 s each on 16 vCPUs (AMD EPYC, Intel Xeon).", "levels of the glass in our DFT code, once with HSE06 and twice with dielectric-dependent PBE0, 6 runs (97 atoms): 297 to 489 s each on 16 vCPUs (AMD EPYC, Intel Xeon).", "melt and quench of the insulator on the channel with PET-MAD, 10 runs (215 atoms): 557 to 1,071 s each on 16 vCPUs (AMD EPYC, Intel Xeon).", "r²SCAN relaxation of the stack in our DFT code, 10 runs (215 atoms): 243 to 434 s each on 16 vCPUs (AMD EPYC, Intel Xeon)."]}